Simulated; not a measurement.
{"formula": "RbTeF5", "space_group": "Pnma", "property": "orbital make-up of the electronic states", "method": {"name": "r²SCAN, with Löwdin's projections of the states", "program": "our DFT code", "known_error": "In our tests on 61 crystals, our DFT code and VASP agreed within 0.05 eV on a centre and 1 point on a share nine times in ten, but another choice of orbitals often changes a share by 10 to 60% of itself, and typically moves a centre by 0.1 eV, or by 0.3 for an early metal's d and 0.7 for a metal's p."}, "notes": ["Our DFT code projects the states on free atoms' orbitals, made orthogonal by Löwdin's method, and our own script averages over energy, so counts and shares are approximate.", "A shell's centre is the mean energy of the middle 80% of its filled states, over all its element's atoms, and its marks are the means around their 10% and 90% points. Its count includes its share of the bonds, so a formally empty shell has one too.", "What a shell has below the lowest energy that is counted, as in the 2s bands of N, O and F, is left out, so its count can be short.", "Energies are from the valence-band top, and states are counted down to −12 eV, or −17 for Rb 4p and Te 5s. A shell may have gaps between its marks, so its centre is a mean and needn't be a level. Weight in a distant band can pull a mark far out, and the centre too.", "The shares of the highest filled and the lowest empty state are means over any states that are degenerate with them. Those within 0.3 eV can differ, since a flatter band nearby can outweigh that state.", "The rest of the states lies in shells that aren't named, such as most elements' outer s, or in no orbital, as between the atoms. Most metals' empty p shells aren't projected on, so their neighbours' counts and shares take in part of that weight.", "These states are calculated without spin–orbit coupling, which would split Rb 4p and Te 5p.", "The remaining notes are on the crystal's structure and ground state.", "The gap of a halide in r²SCAN is typically 25 to 35% too narrow, by our tests."], "values": {"filled_shells": {"Rb 4p": {"electrons_per_atom": 6.0, "centre_eV": -7.64, "lower_mark_eV": -7.8, "upper_mark_eV": -7.4}, "Te 5s": {"electrons_per_atom": 1.6, "centre_eV": -7.44, "lower_mark_eV": -10.1, "upper_mark_eV": -0.1}, "Te 5p": {"electrons_per_atom": 1.5, "centre_eV": -4.45, "lower_mark_eV": -5.5, "upper_mark_eV": -0.3}, "F 2p": {"electrons_per_atom": 5.6, "centre_eV": -2.94, "lower_mark_eV": -5.3, "upper_mark_eV": -1.6}}, "shares_within_0.3_eV_of_the_valence_band_top_percent": {"F 2p": 61, "Te 5s": 23, "Te 5p": 14, "the rest": 3}, "shares_within_0.3_eV_of_the_conduction_band_bottom_percent": {"Te 5p": 53, "F 2p": 21, "Te 5s": 6, "the rest": 20}, "shares_of_the_highest_filled_state_percent": {"F 2p": 62, "Te 5s": 23, "Te 5p": 13, "the rest": 2}, "shares_of_the_lowest_empty_state_percent": {"Te 5p": 53, "F 2p": 20, "Te 5s": 5, "the rest": 23}}, "structure": {"cell": {"a": 13.887, "b": 6.28, "c": 11.398}, "sites": [["Rb", "4c", 0.095, 0.25, 0.008], ["Rb", "4c", 0.4023, 0.25, 0.8399], ["Te", "4c", 0.2422, 0.25, 0.5357], ["Te", "4c", 0.4215, 0.25, 0.215], ["F", "4c", 0.0533, 0.25, 0.3295], ["F", "4c", 0.379, 0.25, 0.5128], ["F", "8d", 0.0249, 0.5226, 0.8191], ["F", "8d", 0.0805, 0.535, 0.5882], ["F", "8d", 0.2172, 0.5338, 0.1524], ["F", "8d", 0.2433, 0.5228, 0.9148]], "relaxed_in": "r²SCAN", "starting_structure": "a measured one from the Crystallography Open Database"}, "ground_state": {"method": "r²SCAN", "program": "our DFT code", "energy_above_hull_meV_per_atom": 0, "magnetic_order": "none"}, "notes_on_the_results": {"notes": ["The highest energy at which Rb 4p holds most of the states is −7.53 eV, and the next band begins 1.95 eV above that."]}, "run_times": {"this_property": ["Our DFT code, r²SCAN single point with density of states (56 atoms, 36 k-points, 180-point k-mesh for the density of states): 2.4 min on 16 vCPUs (AMD EPYC)."]}}